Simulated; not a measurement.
{"formula": "BaMg2Bi2", "space_group": "I4/mmm", "property": "effective masses", "method": {"name": "r²SCAN+rVV10 without spin–orbit coupling or phonons, as the bare bands' conductivity masses, averaged over each edge's carriers at 300 K", "program": "The DFT code and BoltzTraP2 26.3.1", "known_error": "In our tests on two lead chalcogenides, of whose gaps spin–orbit coupling takes much, masses without it were about four times the measured ones or more."}, "notes": ["A carrier's mass is the harmonic mean over directions.", "The distance to the next band is the least at one k-point, among the states within 0.1 eV of the edge.", "Coordinates of k are in the reciprocal axes of the conventional cell.", "The remaining notes are on the crystal's structure and ground state.", "The ground state's two gaps alone don't show whether spin–orbit coupling has inverted the bands.", "Without spin–orbit coupling, the gap in r²SCAN+rVV10 of a compound of Pb, Bi or Po can be far wider than the real one, as it is in PbTe and Bi₂Te₃.", "With spin–orbit coupling a gap in r²SCAN+rVV10 is usually too narrow, unless the bands are inverted, so it needn't be nearer the real one than the gap without."], "caution": "Some of these results are doubtful; see the notes after them.", "values": {"electron_mass_mₑ": 0.35, "electron_masses_by_direction_mₑ": {"in the ab plane": 0.27, "along c": 1.0}, "electron_density_of_states_mass_mₑ": 0.76, "effective_density_of_conduction_states_at_300_K_per_cm3": 1.7e+19, "conduction_bottom_at": "zone-boundary point k = (0, 0, 1)", "distance_to_the_next_conduction_band_eV": 0.0, "hole_mass_mₑ": 0.3, "hole_masses_by_direction_mₑ": {"in the ab plane": 1.8, "along c": 0.11}, "hole_density_of_states_mass_mₑ": 1.0, "effective_density_of_valence_states_at_300_K_per_cm3": 2.5e+19, "valence_top_at": "Γ", "distance_to_the_next_valence_band_eV": 0.53}, "structure": {"cell": {"a": 4.625, "c": 14.981}, "sites": [["Ba", "2a", 0, 0, 0], ["Mg", "4d", 0, 0.5, 0.25], ["Bi", "4e", 0, 0, 0.372]], "relaxed_in": "r²SCAN+rVV10", "starting_structure": "a calculated one from the Alexandria database"}, "ground_state": {"method": "r²SCAN+rVV10", "program": "dft", "energy_above_hull_meV_per_atom": 21, "magnetic_order": "none"}, "notes_on_the_results": {"notes": ["Spin–orbit coupling, which is left out, takes much of HSE06's gap, so the real masses may be far from these, and even several times lighter.", "Two bands meet at the conduction bottom, to within 5 meV.", "Spin–orbit coupling may invert these bands, which would make these masses false.", "The remaining notes are on the crystal's structure and ground state.", "The crystal lies 21 meV per atom above another structure of this formula, a measured one (COD 7221204) in space group P-3m1."]}, "run_times": {"this_property": ["r²SCAN+rVV10 single point with band energies, 2 runs (5 atoms, 147 k-points): 7 s (bands at 1 k-point) and 10 s (bands at 48 k-points) on 4 vCPUs (AMD EPYC).", "r²SCAN+rVV10 single point with band energies, 5 runs (5 atoms, 147 k-points): from 6 s (bands at 250 k-points) to 11 s (bands at 214 k-points) on 16 vCPUs (AMD EPYC), summing to 44 s.", "BoltzTraP2, band interpolation and Boltzmann transport (5 atoms, 3 bands, 721 irreducible k-points): 30 s on 4 vCPUs (AMD EPYC).", "Together these used 15 vCPU-minutes."]}}